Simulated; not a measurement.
{"material": "amorphous Ta₅₀Zr₃₀Te₂₀ oxide", "family": "optical oxide films and glasses", "design": {"base": "Ta", "second": "Zr", "second_percent": 30, "third": "Te", "third_percent": 20, "fourth": null, "fourth_percent": 0}, "nominal_atomic_percent": {"O": 69.23, "Ta": 15.38, "Te": 6.15, "Zr": 9.23}, "method": "One cell of this glass, which learned potentials quenched from the melt and DFT then relaxed. One cell's values scatter about the glass's. Springs kept the hot anions from pairing. So fast a quench leaves more disorder than a real glass has, and the composition may really crystallise or unmix. VASP then calculated the cells in r²SCAN+rVV10 at one k-point, without spin. A cell counts as relaxed if no force is over 0.15 eV/Å. A learned potential proposes how the ions follow a strain or a field, and directions in which it slides are pinned. That can leave one cell's modulus a fifth too high. The moduli are Voigt's averages, an upper bound. Neighbours are counted within 1.32 times the cation's usual distance to its three nearest anions, and their means are over the cations. The mean bond length averages each kind of bond's median. The formation energy is from the elements' crystals and molecules, whose runs had their own cutoff and k-meshes, with no correction. The electrons' responses are plain r²SCAN's. The spectrum is of independent electrons on a finer mesh, with the empty bands raised by HSE06's shift. Tauc's line is fitted where α is 30,000 to 200,000 per cm, and no gap is given where it ends well below the cells' lowest transitions. The index is at 633 nm, from ε∞ in a finite field, with that spectrum's dispersion.", "check_against_measurements": {"summary": "Against measurements on dense films and bulk glasses of oxides and oxynitrides, this method's mean error, and its root-mean-square error in a change, were: density 1% low and 5% (45 cases); Young's modulus 18% low and 21% (29 cases); index 1% high and 3% (34 cases); dielectric constant κ 3% low and 37% (76 cases); Tauc gap 13% low and 23% (31 cases, and 1 with no value). Over amorphous materials of all sorts, they were 1% high and 2% for 50 bond lengths, and 1% high and 13% for 53 coordination numbers. No formation energy or thermal conductivity was compared.", "properties": {"density": {"bar": "met", "least_change_taken_as_resolved": "12%"}, "Young's modulus": {"bar": "missed, with an error in a change of 21% (23% among films), against a bar of 11% and 64% for predicting no change", "least_change_taken_as_resolved": "26%"}, "refractive index": {"bar": "missed, with an error in a change of 4.1% among films, against a bar of 3.5% and 19% for predicting no change", "least_change_taken_as_resolved": "7%"}, "dielectric constant κ": {"bar": "missed, with an error in a change of 37% (45% among films), against a bar of 15% and 90% for predicting no change", "least_change_taken_as_resolved": "57%"}, "Tauc gap": {"bar": "missed, with an error in a change of 23%, against a bar of 9% and 39% for predicting no change", "least_change_taken_as_resolved": "26%"}, "mean bond length": {"bar": "missed, with an error in a change of 2.7% among films, against a bar of 2% and 22% for predicting no change", "least_change_taken_as_resolved": "4%"}, "mean coordination number": {"bar": "missed, with an error in a change of 13% (15% among films), against a bar of 10% and 69% for predicting no change", "least_change_taken_as_resolved": "17%"}}}, "known_limit": "In the comparison with measurements, five of nine films with much La or Zr had a calculated κ of 1.6 to 1.8 times the measured one, though two of LaLuO₃ had a third too little. So a rise in κ that comes from adding either may not be real.", "atoms_in_the_cell": {"O": 72, "Ta": 16, "Te": 6, "Zr": 10}, "density_g_per_cm3": 6.394, "youngs_modulus_gpa": 86.472, "mean_coordination": 5.656, "mean_bond_length_angstrom": 2.028, "formation_energy_ev_per_atom": -2.875, "static_dielectric_constant": 17.243, "refractive_index": 2.087, "tauc_gap_ev": 4.496, "bulk_modulus_gpa": 70.49, "shear_modulus_gpa": 33.373, "electronic_dielectric_constant": 4.171, "hse06_gap_between_levels_at_gamma_ev": 3.585, "failures": [], "structure_from_the_learned_potential": {"cubic_cell_side_angstrom": 11.447, "positions_angstrom": {"O": [[7.065, 11.01, 8.703], [6.14, 9.296, 4.17], [1.676, 0.36, 3.739], [1.334, 0.026, 0.604], [10.329, 7.287, 1.653], [4.263, 6.252, 10.897], [7.904, 0.384, 2.968], [8.772, 0.379, 0.006], [1.758, 0.332, 6.699], [9.333, 4.826, 0.555], [8.089, 7.903, 2.859], [5.226, 7.809, 1.36], [1.869, 5.841, 5.881], [3.775, 1.459, 10.668], [3.594, 9.796, 11.097], [9.452, 1.081, 8.027], [2.782, 2.061, 1.939], [8.248, 2.595, 1.361], [8.713, 10.016, 7.122], [6.61, 5.417, 9.857], [8.126, 4.697, 7.003], [2.554, 4.075, 3.463], [1.0, 8.568, 6.032], [4.328, 3.772, 9.595], [4.033, 10.795, 5.18], [9.751, 7.784, 6.31], [7.069, 10.155, 1.432], [6.608, 2.301, 8.448], [9.432, 2.529, 3.637], [5.919, 11.33, 11.156], [6.514, 3.725, 4.463], [4.973, 11.263, 7.573], [4.878, 5.834, 3.295], [3.877, 7.84, 4.948], [10.727, 2.37, 0.416], [7.134, 0.35, 5.782], [9.23, 4.97, 2.991], [7.553, 7.187, 7.87], [6.642, 5.341, 1.252], [0.996, 6.902, 3.414], [1.978, 3.438, 11.192], [11.021, 10.483, 10.617], [4.489, 10.143, 2.159], [3.663, 1.736, 8.194], [0.262, 4.876, 1.443], [0.286, 6.689, 10.754], [1.029, 1.537, 9.112], [0.788, 2.73, 5.786], [5.557, 1.277, 2.07], [10.201, 5.215, 5.772], [2.362, 9.083, 3.472], [6.286, 2.283, 11.281], [11.179, 9.514, 3.965], [10.642, 3.225, 7.707], [8.499, 2.416, 5.864], [8.759, 3.413, 9.87], [7.375, 6.112, 4.813], [8.082, 7.139, 0.134], [0.404, 2.882, 2.701], [4.313, 3.97, 1.128], [8.822, 10.199, 4.581], [3.589, 2.099, 5.312], [9.152, 6.089, 9.388], [1.267, 8.911, 0.895], [11.055, 10.542, 7.77], [10.542, 11.346, 2.09], [11.107, 5.937, 8.091], [6.129, 8.585, 10.332], [2.681, 5.872, 1.445], [1.813, 4.093, 8.339], [10.42, 0.445, 5.496], [8.992, 8.758, 9.552]], "Ta": [[3.517, 0.721, 6.524], [4.85, 5.974, 1.376], [8.728, 6.473, 1.746], [9.239, 6.305, 7.285], [8.777, 0.903, 4.715], [5.279, 9.575, 0.399], [7.225, 0.848, 1.099], [4.34, 2.113, 0.924], [10.638, 0.483, 0.388], [10.137, 3.427, 1.958], [7.65, 9.666, 3.22], [4.167, 9.486, 3.918], [1.943, 7.452, 4.926], [2.003, 4.004, 1.673], [2.422, 2.738, 9.476], [7.648, 7.56, 9.769]], "Te": [[10.822, 5.267, 9.983], [6.715, 10.335, 6.934], [9.356, 10.676, 8.852], [4.804, 5.518, 9.274], [1.575, 10.035, 10.809], [5.673, 5.33, 4.94]], "Zr": [[11.407, 1.323, 7.297], [10.593, 9.578, 5.875], [0.85, 6.91, 1.404], [0.904, 10.376, 2.736], [7.538, 3.938, 11.263], [8.575, 4.232, 4.859], [1.889, 2.27, 4.146], [5.471, 1.028, 9.295], [8.484, 2.874, 7.984], [0.543, 4.544, 6.717]]}}, "structure_relaxed_by_dft": {"cubic_cell_side_angstrom": 11.414, "positions_angstrom": {"O": [[7.042, 10.993, 8.649], [6.112, 9.311, 4.145], [1.714, 0.334, 3.738], [1.369, 0.018, 0.533], [10.285, 7.286, 1.679], [4.21, 6.24, 10.879], [7.922, 0.371, 2.933], [8.787, 0.391, 0.024], [1.744, 0.306, 6.695], [9.306, 4.831, 0.549], [8.027, 7.875, 2.858], [5.19, 7.803, 1.35], [1.902, 5.824, 5.902], [3.766, 1.444, 10.65], [3.587, 9.798, 10.997], [9.427, 1.067, 8.032], [2.782, 2.044, 1.972], [8.242, 2.606, 1.352], [8.693, 10.005, 7.101], [6.55, 5.44, 9.84], [8.094, 4.67, 6.978], [2.579, 4.073, 3.481], [0.999, 8.548, 6.028], [4.308, 3.784, 9.595], [3.994, 10.759, 5.14], [9.72, 7.758, 6.273], [7.032, 10.132, 1.406], [6.561, 2.313, 8.403], [9.428, 2.513, 3.627], [5.915, 11.313, 11.108], [6.488, 3.722, 4.428], [4.954, 11.201, 7.538], [4.875, 5.848, 3.315], [3.865, 7.817, 4.953], [10.71, 2.395, 0.387], [7.109, 0.343, 5.76], [9.211, 4.951, 2.98], [7.499, 7.143, 7.824], [6.629, 5.344, 1.269], [0.942, 6.823, 3.44], [1.998, 3.415, 11.196], [10.987, 10.406, 10.587], [4.436, 10.126, 2.115], [3.645, 1.715, 8.186], [0.255, 4.87, 1.436], [0.252, 6.686, 10.727], [1.017, 1.516, 9.135], [0.789, 2.719, 5.781], [5.557, 1.261, 2.08], [10.174, 5.188, 5.747], [2.347, 8.987, 3.412], [6.261, 2.291, 11.259], [11.157, 9.496, 3.931], [10.616, 3.222, 7.71], [8.482, 2.404, 5.85], [8.72, 3.4, 9.847], [7.356, 6.091, 4.813], [8.073, 7.139, 0.125], [0.424, 2.882, 2.696], [4.294, 3.969, 1.152], [8.802, 10.175, 4.572], [3.59, 2.104, 5.323], [9.105, 6.036, 9.35], [1.279, 8.88, 0.865], [11.011, 10.498, 7.782], [10.579, 11.39, 2.078], [11.068, 5.933, 8.075], [6.104, 8.558, 10.277], [2.678, 5.879, 1.476], [1.804, 4.087, 8.346], [10.411, 0.443, 5.495], [8.994, 8.695, 9.452]], "Ta": [[3.506, 0.696, 6.503], [4.816, 5.961, 1.397], [8.678, 6.456, 1.751], [9.198, 6.284, 7.254], [8.771, 0.893, 4.695], [5.25, 9.556, 0.379], [7.22, 0.846, 1.08], [4.339, 2.101, 0.939], [10.671, 0.51, 0.355], [10.108, 3.426, 1.944], [7.632, 9.653, 3.193], [4.15, 9.445, 3.882], [1.931, 7.421, 4.912], [2.007, 3.997, 1.694], [2.427, 2.722, 9.471], [7.613, 7.523, 9.726]], "Te": [[10.783, 5.256, 9.951], [6.705, 10.29, 6.898], [9.328, 10.621, 8.843], [4.748, 5.533, 9.255], [1.553, 9.967, 10.724], [5.655, 5.309, 4.953]], "Zr": [[11.383, 1.318, 7.303], [10.567, 9.554, 5.852], [0.826, 6.897, 1.428], [0.928, 10.347, 2.704], [7.5, 3.947, 11.229], [8.547, 4.21, 4.84], [1.906, 2.258, 4.139], [5.448, 1.012, 9.253], [8.449, 2.852, 7.962], [0.546, 4.532, 6.702]]}}, "run_times": ["melt and quench on the learned potential PET-MAD-S 1.6 (with VASP's single points, to correct its pressure), 6 runs (97 to 104 atoms): 6,930 to 9,003 s each on 4 vCPUs (AMD EPYC).", "r²SCAN+rVV10 relaxation in VASP, 6 runs (97 to 104 atoms): 406 to 1,318 s each on 16 vCPUs (AMD EPYC, Intel Xeon).", "r²SCAN response to a field in VASP, 4 runs (101 to 104 atoms): 1,719 to 2,826 s each on 16 vCPUs (AMD EPYC).", "r²SCAN+rVV10 force constants in VASP, 4 runs (101 to 104 atoms): 612 to 1,186 s each on 16 vCPUs (AMD EPYC, Intel Xeon).", "r²SCAN+rVV10 elastic constants in VASP, 6 runs (97 to 104 atoms): 923 to 1,728 s each on 16 vCPUs (AMD EPYC, Intel Xeon).", "HSE06 levels in VASP, 4 runs (101 to 104 atoms): 278 to 330 s each on 16 vCPUs (AMD EPYC).", "r²SCAN optical spectrum in VASP, 4 runs (101 to 104 atoms): 677 to 971 s each on 16 vCPUs (AMD EPYC, Intel Xeon).", "r²SCAN response to a field in VASP (again, by damped steps, as the Born charges had missed their sum rule) (104 atoms): 8,076 s on 16 vCPUs (AMD EPYC)."]}